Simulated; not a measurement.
{"formula": "PrPdP", "space_group": "P6_3/mmc", "property": "Seebeck coefficient against doping and temperature", "of": {"carriers": "electrons"}, "method": {"name": "Boltzmann equation at a constant relaxation time, on HSE06's bands without spin–orbit coupling, as our own script fitted them to its levels and r²SCAN's", "program": "Our DFT code and BoltzTraP2 26.3.1", "known_error": "In our tests on five undoped semimetals at 300 K, it had the wrong sign in two, and missed the measured coefficients by 8 to 79 μV/K, while it gave another, Fe₂VAl, a false gap of about 1 eV. In later tests with our DFT code on ScAs and WSi₂, whose bands overlap by over 1 eV, it had the right signs, and missed their small coefficients by up to 7 μV/K. Our only test on a doped crystal whose bands overlap by over 0.1 eV in r²SCAN was Cu₃SbSe₄, which is really a semiconductor, and there it missed measured coefficients by up to 370 μV/K. Those tests were with spin–orbit coupling."}, "notes": ["Each mass is that of one parabolic band with as many electrons and the same conductivity or Seebeck coefficient. Those are of the electrons alone, and count the undoped crystal's own among them.", "The values without an axis are for grains of all orientations side by side.", "While one sign of carrier conducts, the coefficient depends on how the relaxation time changes with energy, and not on its length. The second set of values has scattering in proportion to the density of states, which in doped crystals missed measurements by more, nearly always falling short, and sometimes had the wrong sign. Among undoped semimetals it had the measured sign in CoSi, NbP, NbAs, TaAs and ScAs, but on r²SCAN's bands not in Fe₂VAl.", "Doping only moves the Fermi level in the static crystal's bands, which is crude at 10²¹ per cm³. Phonon drag and polarons are left out, and whether the crystal can be so doped or so heated isn't calculated.", "The remaining notes are on the crystal's structure and ground state.", "Pr is calculated as trivalent, with its 4f electrons held in the core, so their moment and levels are left out. Its PAW file is pslibrary's, regenerated with an added f projector that was set by agreement with VASP."], "caution": "Some of these results are doubtful; see the notes after them.", "values": {"net_doping_per_cm3": [1e+18, 1e+19, 1e+20, 1e+21], "seebeck_coefficient_microvolt_per_K": {"300 K": [-8, -8, -8, -11], "600 K": [-15, -15, -15, -21], "900 K": [-19, -19, -20, -27]}, "seebeck_coefficient_with_scattering_by_density_of_states_microvolt_per_K": {"300 K": [20, 20, 20, 22], "600 K": [41, 41, 41, 41], "900 K": [55, 55, 56, 57]}, "seebeck_coefficient_by_axis_microvolt_per_K": {"a": {"300 K": [-7, -7, -7, -7], "600 K": [-11, -11, -11, -12], "900 K": [-11, -11, -11, -14]}, "c": {"300 K": [-16, -17, -17, -33], "600 K": [-43, -43, -46, -68], "900 K": [-71, -71, -74, -93]}}, "conductivity_over_relaxation_time_1e18_per_ohm_m_s": {"300 K": [140, 140, 140, 150], "600 K": [140, 140, 140, 150], "900 K": [140, 140, 140, 150]}, "conductivity_over_relaxation_time_by_axis_1e18_per_ohm_m_s": {"a": {"300 K": [180, 180, 180, 200], "600 K": [180, 180, 180, 200], "900 K": [180, 180, 180, 190]}, "c": {"300 K": [50, 50, 51, 64], "600 K": [52, 52, 54, 70], "900 K": [57, 57, 58, 76]}}, "undoped_seebeck_coefficient_microvolt_per_K": {"300 K": -8, "600 K": -15, "900 K": -19}, "undoped_seebeck_coefficient_with_scattering_by_density_of_states_microvolt_per_K": {"300 K": 20, "600 K": 41, "900 K": 55}, "undoped_seebeck_coefficient_by_axis_microvolt_per_K": {"a": {"300 K": -7, "600 K": -11, "900 K": -11}, "c": {"300 K": -16, "600 K": -43, "900 K": -71}}, "undoped_conductivity_over_relaxation_time_1e18_per_ohm_m_s": {"300 K": 140, "600 K": 140, "900 K": 140}, "undoped_conductivity_over_relaxation_time_by_axis_1e18_per_ohm_m_s": {"a": {"300 K": 180, "600 K": 180, "900 K": 180}, "c": {"300 K": 50, "600 K": 52, "900 K": 57}}, "undoped_carriers_of_each_sign_per_cm3": {"300 K": 9.6e+20, "600 K": 1e+21, "900 K": 1.1e+21}, "fermi_level_above_the_conduction_band_bottom_eV": {"300 K": [0.25, 0.25, 0.26, 0.34], "600 K": [0.24, 0.24, 0.25, 0.32], "900 K": [0.22, 0.22, 0.23, 0.3]}, "conductivity_mass_in_electron_masses": {"300 K": [0.64, 0.64, 0.65, 0.77], "600 K": [0.68, 0.68, 0.69, 0.8], "900 K": [0.75, 0.75, 0.76, 0.85]}, "seebeck_mass_in_electron_masses": {"300 K": [1.4, 1.4, 1.4, 1.7], "600 K": [1.5, 1.5, 1.5, 1.8], "900 K": [1.7, 1.7, 1.7, 1.9]}, "highest_power_factor_over_relaxation_time_1e10_W_per_m_K2_s": {"300 K": 1.8, "600 K": 6.5, "900 K": 11}, "doping_at_that_power_factor_per_cm3": {"300 K": 1e+21, "600 K": 1e+21, "900 K": 1e+21}, "seebeck_coefficient_at_that_power_factor_microvolt_per_K": {"300 K": -11, "600 K": -21, "900 K": -27}, "overlap_of_these_bands_eV": 1.43}, "structure": {"cell": {"a": 4.229, "c": 7.975}, "sites": [["Pr", "2a", 0, 0, 0], ["Pd", "2c", "1/3", "2/3", 0.25], ["P", "2d", "1/3", "2/3", 0.75]], "relaxed_in": "r²SCAN", "starting_structure": "a calculated one from the Materials Project"}, "ground_state": {"method": "r²SCAN", "program": "our DFT code", "energy_above_hull_meV_per_atom": 0, "magnetic_order_without_4f_moments": "none"}, "notes_on_the_results": {"notes": ["The bands are r²SCAN's, corrected by a fit to HSE06's own levels at 58 k-points. Near the edges the fit misses a point that is left out of it by about 6 meV, on average.", "The bands have an overlap of 1.43 eV, against an overlap of 1.55 eV in r²SCAN. A narrow gap or an overlap can change much with the method, and these results with it. The 4f electrons of Pr are held in the core. That leaves out their moments, which would scatter the carriers, and their levels, which may lie in the gap and trap them.", "Within 0.3 eV of their bottom, the conduction bands have minima at M (3 valleys). Valleys with a barrier of under 15 meV between them count as one.", "These bands leave out spin–orbit coupling, which our DFT code can't give with the PAW files that we made to hold 4f in the core. It would change the coefficient wherever it splits or moves a band's edge. In VASP's r²SCAN, the bands have an overlap of 1.49 eV with it, and an overlap of 1.52 eV without.", "BoltzTraP2 interpolated the bands from 708 k-points that symmetry leaves distinct, and misses further points in and around the overlap by about 7 meV.", "If the real crystal has a gap, even HSE06 may leave it too narrow or closed, since the structure was relaxed without one, which can move the bonds that set it.", "The undoped crystal's own electrons and holes change the coefficient by 10 μV/K or more up to 10²¹ per cm³ at 300 K, up to 10²¹ at 600 K and up to 10²¹ at 900 K, and the second set's often at heavier doping and lower temperature too. Those values hang on the overlap, and on giving electrons and holes the same relaxation time.", "The undoped values hang on the overlap, and the coefficient above all on the assumption that electrons and holes have the same relaxation time. At 300, 600 and 900 K the two sets disagree even in its sign, so the bands alone don't settle it.", "The highest power factor is sought among the dopings of 10¹⁷ to 10²¹ per cm³ that give the coefficient the carriers' own sign, and leave the Fermi level within 0.5 eV of the overlap. At 300, 600 and 900 K it is still rising at one of those limits. At 300, 600 and 900 K its coefficient is under 100 μV/K in size, so the carriers' own conduction of heat would leave a poor thermoelectric."]}, "run_times": {"this_property": ["Our DFT code, r²SCAN single point with band energies, 7 runs (6 atoms, 600 k-points): from 10 s (bands at 36 k-points) to 26 s (bands at 244 k-points) on 4 vCPUs (Intel Xeon), summing to 2.1 min.", "Gaussian-process model of a hybrid's correction to the bands, 3 runs: 2 s each on 4 vCPUs (AMD EPYC), summing to 6 s.", "Our DFT code, HSE06 single point with band energies, 2 runs (6 atoms, 75 k-points, light settings): 1.7 min (bands at 20 k-points) and 1.9 min (bands at 28 k-points) on 16 vCPUs.", "BoltzTraP2, band interpolation and Boltzmann transport (6 atoms, 11 bands, 708 irreducible k-points): 56 s on 4 vCPUs (AMD EPYC).", "BoltzTraP2, band interpolation and search for valleys (6 atoms, 11 bands, 708 irreducible k-points): 46 s on 4 vCPUs (AMD EPYC).", "Together these used 74 vCPU-minutes."]}}